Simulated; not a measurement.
{"formula": "Rb2AgHgBr5", "space_group": "Cmc2_1", "property": "relaxed structure and formation energy", "method": {"name": "r²SCAN+rVV10", "program": "dft"}, "notes": ["The values with spin–orbit coupling rest on a further run, with no atom moved. All the others leave it out.", "The hull is built from a list of measured and predicted phases of these elements, in the same method. Most of those were relaxed by a learned potential and then loosely by DFT, which in a few left the potential's cell as it was.", "In our tests the cohesive energies of 22 transition metals missed by 0.4 eV per atom on average, and a compound carries its elements' errors in proportion.", "A label such as Rb1 counts that element's sites, in the structure's order.", "The formation energy is relative to bcc Rb, fcc Ag, solid Hg and solid Br₂.", "Our list of phases has no other structure of this formula, so none was compared.", "r²SCAN+rVV10 puts Cu's and Ag's filled d levels too high, so such a compound's gap is typically 1 to 2 eV too narrow, and can close."], "structure": {"cell": {"a": 4.368, "b": 19.703, "c": 13.31}, "sites": [["Rb", "4a", 0, 0.1195, 0], ["Rb", "4a", 0, 0.1318, 0.3784], ["Ag", "4a", 0, 0.2308, 0.7195], ["Hg", "4a", 0, 0.4185, 0.1481], ["Br", "4a", 0, 0.0365, 0.7438], ["Br", "4a", 0, 0.306, 0.3354], ["Br", "4a", 0, 0.2977, 0.0585], ["Br", "4a", 0, 0.3639, 0.6898], ["Br", "4a", 0, 0.4872, 0.9732]], "relaxed_in": "r²SCAN+rVV10", "before_relaxation": {"source": "a calculated one from the Alexandria database", "space_group": "Cmc2_1", "cell": {"a": 4.442, "b": 20.942, "c": 13.889}, "sites": [["Rb", "4a", 0, 0.1268, 0], ["Rb", "4a", 0, 0.1282, 0.3744], ["Ag", "4a", 0, 0.2338, 0.7351], ["Hg", "4a", 0, 0.4295, 0.1312], ["Br", "4a", 0, 0.0402, 0.7354], ["Br", "4a", 0, 0.2979, 0.341], ["Br", "4a", 0, 0.3107, 0.0645], ["Br", "4a", 0, 0.3573, 0.6872], ["Br", "4a", 0, 0.4952, 0.9654]]}}, "values": {"formation_energy_eV_per_atom": -1.162, "energy_above_hull_meV_per_atom": 22, "cohesive_energy_eV_per_atom": 2.6, "band_gap_eV": 1.43, "gap_is_direct": true, "least_direct_gap_eV": 1.43, "density_g_per_cm3": 5.1, "volume_Å3_per_atom": 31.82, "magnetic_order": "none", "formation_energy_with_spin_orbit_eV_per_atom": -1.158, "band_gap_with_spin_orbit_eV": 1.41, "least_direct_gap_with_spin_orbit_eV": 1.41, "dimensions_of_bonding": 3, "is_polar": true, "nearest_neighbours_Å": {"Ag–Br": 2.65, "Hg–Br": 2.66, "Rb–Br": 3.33}, "neighbours": {"Rb1 and Rb2": "8 Br at 3.33 to 3.78 Å [more Br from 4.47 Å]", "Ag": "5 Br (1 at 2.65, 2 at 2.77 and 2 at 3.11 Å) [AgBr₅ square pyramid]", "Hg": "5 Br (4 at 2.66 to 2.69 and 1 at 3.34 Å)", "Br1": "2 Hg at 2.68 Å (109° apart) and 2 Rb at 3.77 and 3.78 Å", "Br2": "2 Ag at 2.77 Å (104° apart), 1 Hg at 3.34 Å and 3 Rb (2 at 3.42 and 1 at 3.48 Å)", "Br3": "1 Hg at 2.66 Å, 2 Ag at 3.11 Å and 3 Rb (2 at 3.53 and 1 at 3.60 Å)", "Br4": "1 Ag at 2.65 Å and 4 Rb (2 at 3.33 and 2 at 3.36 Å)", "Br5": "1 Hg at 2.69 Å and 4 Rb (2 at 3.42 and 2 at 3.44 Å)"}, "shortest_distances_of_other_pairs_Å": {"Ag–Hg": 3.79}, "lowest_mixture_of_other_formulas": [{"formula": "RbHgBr3", "space_group": "Pnma", "share_of_atoms": 0.556, "formation_energy_eV_per_atom": -1.157, "structure_is_by_analogy": true}, {"formula": "Rb2AgBr3", "space_group": "Pnma", "share_of_atoms": 0.333, "formation_energy_eV_per_atom": -1.481, "structure_is_from": "the Materials Project"}, {"formula": "AgBr", "space_group": "Fm-3m", "share_of_atoms": 0.111, "formation_energy_eV_per_atom": -0.436, "structure_is_from": "the Materials Project"}], "energy_above_that_mixture_meV_per_atom": 22}, "notes_on_the_results": {"notes": ["DFT reaches this structure both by itself and after a learned potential has taken the relaxation's first steps. No distortion of lower symmetry was looked for, except any that an order of spins or orbitals brings, so the crystal may be unstable against one.", "Through its 5 Br, Ag shares edges with 2 Ag and 2 Hg. Through its 5 Br, Hg shares edges with 2 Ag, and corners with 2 Hg (Hg–Br–Hg 109°). That count leaves out Rb.", "No moments survive from a start with parallel spins.", "The band gap is direct, at Γ."], "on_the_method": {"known_error": "On compounds with a large volume per atom in our tests, it missed measured formation enthalpies by 0.06 eV per atom and volumes by 1.7% on average. Its competing phases and elements may have used any of our builds. Put on one zero, their energies agreed within 0.13 meV per atom in nine of ten, but about one magnetic run in fifty ended in another state."}}, "run_times": {"relaxation_and_ground_state": ["The learned potential PET-MAD, first guess at the structure, which DFT may not use (18 atoms): 12 s on 4 vCPUs (AMD EPYC).", "r²SCAN+rVV10 single point, 3 runs (18 atoms): from 15 s (10 k-points) to 49 s (20 k-points, spin-polarised) on 4 vCPUs (Intel Xeon), summing to 1.8 min.", "r²SCAN+rVV10 single point (18 atoms, 80 k-points): 8 s on 16 vCPUs (AMD EPYC).", "r²SCAN+rVV10 relaxation, 3 runs (18 atoms): from 12 s (20 k-points, 8 steps) to 40 s (20 k-points, 11 steps) on 16 vCPUs, summing to 71 s.", "r²SCAN+rVV10 relaxation (18 atoms, 10 k-points, 2 steps): 17 s on 4 vCPUs (Intel Xeon).", "r²SCAN+rVV10 single point with band energies (18 atoms, 20 k-points, bands at 48 k-points): 21 s on 16 vCPUs (Intel Xeon).", "r²SCAN+rVV10 single point with band energies (18 atoms, 20 k-points, bands at 4 k-points): 25 s on 4 vCPUs (Intel Xeon).", "r²SCAN+rVV10+SOC single point with band energies (18 atoms, 10 k-points, bands at 9 k-points): 31 s on 16 vCPUs (Intel Xeon).", "Together these used 46 vCPU-minutes."]}}